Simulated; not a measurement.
{"formula": "BaAu2SnS4", "space_group": "I222", "property": "lattice thermal conductivity", "of": {"temperature_K": 300}, "method": {"name": "the phonons' Boltzmann equation with three-phonon, four-phonon and isotope scattering, and wave-like tunnelling between branches, on forces from r²SCAN+rVV10", "program": "The DFT code, phono3py 4.13 and FourPhonon 1.3, with our own scripts for the force constants", "known_error": "In our test of r²SCAN near 300 K on 44 crystals that are bonded in three dimensions, it lay typically 13% above single crystals' measured values and 50% above polycrystals', and one in ten was off by a factor of 2."}, "notes": ["The crystal is taken as perfectly ordered, and any mixing of its elements on one kind of site, as in a solid solution, would usually lower the conductivity, and greatly if their masses differ widely.", "The conductivity is a mean over directions, for the perfect lattice as it is at 0 K, whether or not that survives to this temperature.", "The force constants were fitted to the forces in 178 randomly displaced supercells, with Born charges found by perturbation theory with r²SCAN.", "The strongest bonds set the cubic forces' share, which says little of a loosely held atom.", "The carriers' medians are weighted by the heat that each mode carries, and that of the free path needn't be the product of the other two. These medians follow whichever modes still carry the heat, so more scattering can raise them.", "The carriers' speed along a direction is only its part that way, and the figures that name no direction are of the mean.", "Branches are counted from the lowest at each wavevector.", "The phonons' mesh has 1,134 wavevectors, and a listed mode's share of the heat is that of all its equivalent wavevectors together. The modes nearest Γ also stand for the longer waves that the mesh misses, so their shares, and those of the lowest frequencies, depend on the mesh.", "Tunnelling between branches is in the conductivity, and is left out of the shares of the heat and of the medians.", "Wavevectors q are in the reciprocal axes of the conventional cell.", "The values leave out spin–orbit coupling."], "caution": "The crystal's structure or ground state is in some doubt; see the notes after the results.", "structure": {"cell": {"a": 6.533, "b": 7.811, "c": 8.136}, "sites": [["Ba", "2a", 0, 0, 0], ["Au", "4j", 0, 0.5, 0.1806], ["Sn", "2c", 0, 0, 0.5], ["S", "8k", 0.2125, 0.1758, 0.323]], "relaxed_in": "r²SCAN+rVV10", "starting_structure": "a calculated one, made by putting other elements into a structure from the Materials Project or the Crystallography Open Database and relaxing it with the learned potential PET-OMat"}, "values": {"conductivity_W_per_m_K": 1.2, "conductivity_by_axis_W_per_m_K": {"a": 1.7, "b": 0.65, "c": 1.3}, "isotopically_pure_conductivity_W_per_m_K": 1.2, "conductivity_in_100_nm_grains_W_per_m_K": 0.93, "conductivity_by_axis_within_one_100_nm_grain_W_per_m_K": {"a": 1.4, "b": 0.51, "c": 0.93}, "frequency_below_which_heat_is_carried_in_100_nm_grains_cm-1": {"50%": 33, "90%": 81}, "percent_of_heat_by_the_lowest_three_branches_in_100_nm_grains": 68, "lattice_thermal_diffusivity_mm2_per_s": 0.82, "isochoric_heat_capacity_MJ_per_m3_K": 1.48, "heat_carriers": {"median_free_path_nm": 15, "median_speed_km_per_s": 1.2, "median_lifetime_ps": 12, "percent_of_heat_capacity_that_carries_half_the_heat": 1.6}, "heat_carriers_along_the_best_direction": {"median_speed_km_per_s": 1.0, "median_lifetime_ps": 11, "percent_of_heat_capacity_that_carries_half_the_heat": 1.3}, "heat_carriers_along_the_worst_direction": {"median_speed_km_per_s": 0.92, "median_lifetime_ps": 11, "percent_of_heat_capacity_that_carries_half_the_heat": 0.51}, "frequency_below_which_heat_is_carried_cm-1": {"50%": 27, "90%": 72}, "percent_of_heat_by_frequency_cm-1": {"0 to 10": 10, "10 to 20": 23, "20 to 30": 22, "30 to 40": 16, "40 to 50": 7, "50 to 60": 6, "60 to 70": 5, "70 to 80": 3, "80 to 90": 1, "90 to 100": 2, "over 100": 5}, "percent_of_heat_by_branch": {"1": 24, "2": 26, "3": 25, "4": 3, "5": 2, "6": 1, "7 to 24": 19}, "modes_that_carry_the_most_heat": [{"branch": 3, "at": "q = (0, 0, 1/7)", "equivalent_wavevectors": 2, "frequency_cm-1": 16, "speed_km_per_s": 2.6, "lifetime_ps": 98, "percent_of_heat": 4.1}, {"branch": 2, "at": "q = (0, 0, 1/7)", "equivalent_wavevectors": 2, "frequency_cm-1": 8, "speed_km_per_s": 1.4, "lifetime_ps": 190, "percent_of_heat": 2.5}, {"branch": 3, "at": "q = (1/9, 0, 0)", "equivalent_wavevectors": 2, "frequency_cm-1": 19, "speed_km_per_s": 3.3, "lifetime_ps": 36, "percent_of_heat": 2.3}, {"branch": 2, "at": "q = (1/9, 1/9, 1/7)", "equivalent_wavevectors": 8, "frequency_cm-1": 15, "speed_km_per_s": 1.6, "lifetime_ps": 44, "percent_of_heat": 2.0}, {"branch": 1, "at": "q = (1/9, 0, 0)", "equivalent_wavevectors": 2, "frequency_cm-1": 8, "speed_km_per_s": 1.4, "lifetime_ps": 160, "percent_of_heat": 2.0}, {"branch": 2, "at": "q = (1/9, 0, 1/7)", "equivalent_wavevectors": 4, "frequency_cm-1": 14, "speed_km_per_s": 1.6, "lifetime_ps": 67, "percent_of_heat": 1.9}, {"branch": 3, "at": "q = (1/9, 0, 1/7)", "equivalent_wavevectors": 4, "frequency_cm-1": 24, "speed_km_per_s": 2.9, "lifetime_ps": 21, "percent_of_heat": 1.8}, {"branch": 3, "at": "q = (1/9, 1/9, 1/7)", "equivalent_wavevectors": 8, "frequency_cm-1": 27, "speed_km_per_s": 2.8, "lifetime_ps": 13, "percent_of_heat": 1.7}], "heat_capacity_weighted_anharmonic_linewidth_percent_of_frequency": 3.0, "cubic_forces_at_classical_thermal_displacements_percent_of_harmonic": 21, "four_phonon_percent_of_heat_carrying_phonons_scattering": 13, "tunnelling_percent_of_conductivity": 7}, "ground_state": {"method": "r²SCAN+rVV10", "program": "dft", "energy_above_hull_meV_per_atom": 24, "magnetic_order": "none"}, "notes_on_the_results": {"notes": ["The conductivity would be 16% higher without four-phonon scattering, and unchanged in the relaxation-time approximation.", "Our own correction for the longest sound waves, which phono3py's mesh samples poorly, gives 11% of the conductivity.", "The grains' walls are taken to scatter every phonon. The conductivity in grains includes 0.08 W/(m K) of tunnelling, which was calculated again with the walls' scattering added to the modes' widths. The values by axis within one grain include tunnelling.", "Tunnelling isn't calculated again for the mean values without four-phonon scattering and with one isotope of each element, but is held at 0.08 W/(m K).", "By the fitted force constants, the lowest optical mode at Γ is 40 cm⁻¹, with 65% of its kinetic energy on Ba, 19% on Au and 12% on S; and the lowest mode of the waves that double the cell, at q = (1/2, 1/2, 0), is 20 cm⁻¹, with 40% of its kinetic energy on Au, 25% on S, 20% on Sn and 14% on Ba. Under 40 cm⁻¹ the fit can be off by tens of cm⁻¹, and can hide a weak instability. A mode can be low because its atoms are heavy, so these shares needn't show which atom is held most loosely.", "A separate calculation of its harmonic spectrum, by frozen waves, found no imaginary mode at its own wavevectors.", "The remaining notes are on the crystal's structure and ground state.", "The crystal lies 24 meV per atom above another structure of this formula, one from OQMD in space group C222_1.", "At its size, the gap in r²SCAN+rVV10 is typically 20 to 40% too narrow, by our tests, and can be under half the real one."]}, "run_times": {"this_property": ["Drawing of randomly displaced supercells: 1 s on 4 vCPUs (AMD EPYC).", "r²SCAN+rVV10 single point, 142 runs: from 5 s (32 atoms, 2×2×2 k-mesh) to 39 s (40 atoms, 16 k-points) on 16 vCPUs, summing to 34 min.", "r²SCAN+rVV10 single point, 40 runs (24 atoms): from 25 s (9 k-points) to 36 s (12 k-points) on 4 vCPUs (Intel Xeon), summing to 21 min.", "r²SCAN DFPT permittivity and Born charges with their ground state (8 atoms, 108 k-points, further k-points of its own for the field's response): 32 s on 16 vCPUs (Intel Xeon).", "phono3py and FourPhonon, phonon Boltzmann transport with three-phonon scattering and randomly sampled four-phonon processes, after a fit of force constants to given forces (8 atoms, 1,134 three-phonon q-points): 3.0 min on 16 vCPUs (AMD EPYC).", "Together these used 11 vCPU-hours."]}}